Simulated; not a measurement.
{"material": "P2₁ HfZrO₄(001) on Im-3m Ta(100)", "what": "A dielectric film's permittivity, and the inverse capacitance of its ideal interface, calculated in r²SCAN+rVV10", "check_against_measurements": "The interface capacitance from this method failed its check against measurements, so it is only an ideal, abrupt interface's and shouldn't be taken for a real device's. On six measured capacitors it did worse than guessing, being about 60 m²/F too low for two of amorphous Al₂O₃, for which sapphire stood in, and from 7 too low to 9 too high for the others. The permittivities were far better than guessing, but also missed the bars that were set beforehand: the static one through a few crystals with soft modes, and the electronic one narrowly.", "cell": {"method": "Both lattices are from r²SCAN+rVV10 in VASP, and the electrode is strained to fit the film. This is the pair's smallest fit, whose faces needn't be those that would grow. The learned potential PET-MAD, with D3's dispersion, relaxed 32 placings and chose the endings and how the two lie. r²SCAN+rVV10 in our DFT code then relaxed the stack to 0.01 eV/Å, within any symmetry that it nearly had, and with the electrode's last 3 Å held where that potential left it. The DFT runs have no spin. It wasn't searched for unstable modes, and nothing tests whether the two would react.", "film": {"bulk_lattice_lengths_A": [5.039, 5.06, 5.247], "atoms": 120, "thickness_between_outer_atoms_A": 25.9, "plane_at_the_interface_before_relaxing": "2 O"}, "electrode": {"bulk_lattice_lengths_A": [3.294, 3.294, 3.294], "atoms": 30, "thickness_between_outer_atoms_A": 8.5, "plane_at_the_interface_before_relaxing": "5 Ta", "strain_in_the_plane": "−2.8% and −3.2%"}, "shortest_distance_across": "1.99 Å, from the electrode's Ta to the film's O"}, "warnings": ["The film is one ordered cell that stands in for an alloy, and its face is named on that cell's axes."], "definitions": "The permittivity is along the film's normal. For a film of thickness t, 1/C per area is t/(ε ε₀) plus this one interface's inverse capacitance, and a capacitor's other interface adds its own. t counts from where the film would begin if all its atoms had the density of its middle, and each Å by which that plane is moved into the film adds 11.29/ε m²/F. A negative value only means that the film acts thinner than t. The added oxide thickness is the same quantity in Å of SiO₂. The electrode's imperfect screening is included. A small part of that, the Fermi level's rise within its bands, was worked out from its levels outside the program. Here t counts from 1.31 Å above the electrode's highest atom. Our DFT code's own output counts t from the input's dielectric_boundary, midway between the two sides, and lacks that small part, so it prints another value.", "with_relaxed_ions": {"method": "r²SCAN+rVV10, on 4×4 k-points with 0.15 eV of Gaussian smearing. A charged sheet over the film draws in 3×10¹² electrons per cm², and the values come from a straight line through the potential's change in the film. The ions relax in its field, at 0 K, with the film free along its normal and in shear but clamped in its plane. Constant forces cancel those that the first relaxation left.", "program": "Our DFT code (PAW, 500 eV)", "known_error": "The permittivity was a median of 4% from measurements at room temperature, on 39 crystals, but four of the five measured above 30 came out 18 to 110% too high. The inverse capacitance failed its check, and in trials on about 40 stacks a thicker film, a tighter relaxation or an electrode's finer k-mesh moved it by up to 0.8 m²/F, but for one that then fell into another structure.", "errors_from_the_lines_bend_and_any_leak_alone": {"permittivity": 0.1, "inverse_capacitance_m2_per_F": 0.05}, "static_permittivity": 19.8, "inverse_interface_capacitance_m2_per_F": -0.2, "added_oxide_thickness_A": -0.1}, "with_frozen_ions": {"method": "r²SCAN+rVV10, on 4×4 k-points with 0.15 eV of Gaussian smearing. A charged sheet over the film draws in 3×10¹² electrons per cm², and the values come from a straight line through the potential's change in the film. The ions are frozen.", "program": "Our DFT code (PAW, 500 eV)", "known_error": "The permittivity was 5% too high on average, against 36 measured crystals. This inverse capacitance wasn't compared with measurements. A k-mesh twice as fine moved it by up to 0.3 m²/F on ten electrodes. VASP repeated it within 0.5 on five of the six stacks that had a value in both codes.", "errors_from_the_lines_bend_and_any_leak_alone": {"permittivity": 0.02, "inverse_capacitance_m2_per_F": 0.1}, "electronic_permittivity": 4.79, "inverse_interface_capacitance_m2_per_F": -2.0, "added_oxide_thickness_A": -0.7}, "bulk_crystal": {"method": "The dielectric response of the film's bulk crystal in r²SCAN+rVV10, along the film's normal, at 0 K and in a fixed cell", "program": "our DFT code", "known_error": "Against measurements, the electronic value was 5% too high on average (41 crystals). The static one was a median of 5% off (43), but up to 60% too high where a mode is soft, and over three times too high in rutile.", "pressure_at_this_lattice_GPa": 0.3, "static_permittivity": 19.9, "electronic_permittivity": 4.82}, "structure": {"about": "As relaxed above. The first 120 atoms are the film's.", "cell_in_the_plane_A": [[5.039, 5.06], [-5.039, 5.06]], "symbols": "O O Hf Hf O O O O Zr Zr O O O O Hf Hf O O O O Zr Zr O O O O Hf Hf O O O O Zr Zr O O O O Hf Hf O O O O Zr Zr O O O O Hf Hf O O O O Zr Zr O O O O Hf Hf O O O O Zr Zr O O O O Hf Hf O O O O Zr Zr O O O O Hf Hf O O O O Zr Zr O O O O Hf Hf O O O O Zr Zr O O O O Hf Hf O O O O Zr Zr O O Ta Ta Ta Ta Ta Ta Ta Ta Ta Ta Ta Ta Ta Ta Ta Ta Ta Ta Ta Ta Ta Ta Ta Ta Ta Ta Ta Ta Ta Ta", "positions_A": "0.04 6.17 41.82; 2.52 3.80 41.63; 1.24 2.39 40.90; 3.84 4.99 40.72; -2.31 6.53 40.02; 0.14 3.67 39.80; 0.13 1.16 39.24; 2.82 4.11 38.91; -1.18 7.48 38.28; 1.23 4.97 38.01; -2.82 6.71 37.39; -0.12 8.75 37.00; -0.15 6.23 36.65; 2.25 4.19 36.23; 1.20 2.43 35.66; 3.89 4.97 35.34; -2.17 6.74 34.78; 0.21 3.70 34.33; 0.21 1.17 34.07; 2.90 4.25 33.58; -1.15 7.49 33.03; 1.21 4.96 32.71; -2.85 6.79 32.16; -0.16 8.76 31.65; -0.17 6.23 31.44; 2.21 4.24 30.93; 1.20 2.43 30.40; 3.90 4.97 30.07; -2.15 6.78 29.54; 0.23 3.70 29.03; 0.22 1.17 28.83; 2.92 4.27 28.31; -1.15 7.49 27.77; 1.21 4.96 27.44; -2.86 6.80 26.91; -0.16 8.76 26.39; -0.17 6.23 26.18; 2.21 4.25 25.68; 1.20 2.44 25.15; 3.90 4.97 24.81; -2.16 6.78 24.27; 0.22 3.70 23.79; 0.23 1.17 23.57; 2.90 4.26 23.05; -1.15 7.50 22.51; 1.22 4.96 22.18; -2.84 6.80 21.60; -0.13 8.77 21.18; -0.20 6.25 20.90; 2.23 4.25 20.35; 1.13 2.47 19.92; 3.92 4.99 19.48; -2.35 6.72 18.85; 0.17 3.78 18.58; 0.17 1.29 18.31; 3.10 4.37 17.55; -0.09 7.92 16.86; 1.29 4.87 17.02; -1.72 7.13 15.95; -4.47 4.66 16.19; 0.04 1.11 41.82; -2.51 3.80 41.63; 1.24 7.45 40.90; -1.20 4.99 40.72; 2.73 6.53 40.02; 0.14 8.73 39.80; 0.13 6.22 39.24; -2.22 4.11 38.91; -1.18 2.42 38.28; -3.81 4.97 38.01; 2.22 6.71 37.39; -0.12 3.69 37.00; -0.15 1.17 36.65; -2.79 4.19 36.23; 1.20 7.49 35.66; -1.15 4.97 35.34; 2.87 6.74 34.78; 0.21 8.76 34.33; 0.21 6.23 34.07; -2.14 4.25 33.58; -1.15 2.43 33.03; -3.83 4.96 32.71; 2.19 6.79 32.16; -0.16 3.70 31.65; -0.17 1.17 31.44; -2.83 4.24 30.93; 1.20 7.49 30.40; -1.14 4.97 30.07; 2.89 6.78 29.54; 0.23 8.76 29.03; 0.22 6.23 28.83; -2.12 4.27 28.31; -1.15 2.43 27.77; -3.83 4.96 27.45; 2.18 6.80 26.91; -0.16 3.70 26.38; -0.17 1.17 26.19; -2.83 4.25 25.68; 1.20 7.50 25.15; -1.14 4.97 24.81; 2.89 6.78 24.29; 0.22 8.76 23.79; 0.22 6.23 23.56; -2.13 4.26 23.06; -1.15 2.44 22.52; -3.82 4.97 22.18; 2.18 6.79 21.66; -0.13 3.71 21.17; -0.20 1.17 20.92; -2.77 4.23 20.40; 1.20 7.49 19.93; -1.18 5.09 19.49; 2.83 6.77 18.97; 0.27 8.79 18.68; 0.25 6.27 18.26; -2.02 4.46 17.57; -1.26 2.57 17.27; -3.22 6.07 17.01; 1.84 6.96 16.45; 0.69 2.86 16.28; 1.01 4.71 6.00; 2.02 6.74 7.54; 1.02 4.72 9.22; 2.02 6.72 10.99; 1.01 4.76 12.77; 2.29 6.77 14.47; -2.01 3.70 6.00; -1.01 5.72 7.54; -2.01 3.70 9.22; -0.99 5.72 11.01; -2.00 3.69 12.63; -1.28 5.76 14.40; -3.02 6.74 6.00; 3.03 3.70 7.54; -3.01 6.74 9.22; 3.03 3.70 11.02; -3.04 6.77 12.63; 3.05 3.74 14.30; 4.03 5.73 6.00; 0.00 2.69 7.54; 4.03 5.72 9.23; 0.01 2.71 10.97; 4.07 5.71 12.63; -0.04 2.75 14.37; 0.00 7.75 6.00; -4.03 4.71 7.54; 0.00 7.74 9.23; -4.03 4.69 10.99; 0.03 7.69 12.76; -4.00 4.67 14.25"}, "run_times": ["structure search with the learned potential PET-MAD and D3 (150 atoms): 354 s on 16 vCPUs (AMD EPYC).", "r²SCAN+rVV10 relaxation of the stack in our DFT code (150 atoms): 871 s on 32 vCPUs (AMD EPYC).", "r²SCAN+rVV10 gating of the stack with frozen ions in our DFT code (150 atoms): 949 s on 32 vCPUs (AMD EPYC).", "r²SCAN+rVV10 gating of the stack with relaxed ions in our DFT code (150 atoms): 3,581 s on 60 vCPUs (Intel Xeon).", "r²SCAN+rVV10 dielectric response of the bulk crystal in our DFT code (12 atoms): 72 s on 16 vCPUs (AMD EPYC)."]}